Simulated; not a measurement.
{"title": "Selective deposition: binding and first reactions of Si(nBu)(OH)₃ [butyltrihydroxysilane] on amorphous Si₃N₄ with 4.3 NH₂ and 4.3 NH per nm²", "notation": "A star marks what is bound to the surface. nBu is butyl and OH is hydroxo.", "series": [{"series": "Selective deposition: Si(nBu)(OH)₃ [butyltrihydroxysilane] on each surface", "what_changes": "the surface"}, {"series": "Selective deposition: each inhibitor on amorphous Si₃N₄ with 4.3 NH₂ and 4.3 NH per nm²", "what_changes": "the inhibitor"}], "method": {"slab": "The slab was cut from a glass that learned NEP potentials quenched from the melt, and that r²SCAN+rVV10 relaxed to zero stress. Its lower part is held, and the cut bonds there are capped with H. The learned PET-MAD-S 1.6 annealed both the glass and the slab's top, and r²SCAN+rVV10 then chose among several forms. For this record DFT relaxed all but the 39 held atoms of the slab's 105 (Si₃₁N₄₆H₂₈), in a periodic cell of 10.73 by 10.87 Å at 87° (1.16 nm²) that is 32.5 Å high.", "dft": "Plane-wave PAW DFT, with a cutoff of 540 eV (around which the plane waves fade out), the Γ point alone, Gaussian smearing of 0.01 eV and a dipole correction. Each gas is one molecule in a box, at the same cutoff. Structures were converged on r²SCAN+rVV10's own forces, to 0.03 eV/Å unless a doubt says otherwise, by our optimiser, in which a learned potential only chooses the next point. Each energy is then a single point with a search for lower electronic states, magnetic ones included. The values in HSE06-D3(BJ), optB88-vdW, rev-vdW-DF2 and ωB97M-V are such single points on r²SCAN+rVV10's structures, and not those methods' own minima or saddles.", "search_for_poses": "Poses of the whole molecule were proposed by the learned potential PET-MAD-S 1.6.0 and another learned potential, from 240 starts and by brief heating. DFT relaxed 7 of the lowest. The bound state is the lowest that stayed whole, of those and of the reactions' own starts, and a lower one may exist.", "search_for_reactions": "The sorts of reaction were chosen by rule, from the molecule's groups and the face's sites. Each was searched with the potential PET-MAD (PET-MAD-S 1.6, learned from r²SCAN without spin), with D3(BJ) added, from many docked starts at a few sites of each kind and from the lowest poses, by climbing from half-made bonds and by driving them. A second search with a learned potential proposed further paths. DFT followed the likeliest paths of the likeliest sorts, going by their tops and by how firmly their products are held. A product is its own path's, and a lower one may lie at another site. A saddle has a negative curvature in DFT, and was followed down on both sides. No barrier was searched for between the gas, the bound state and a path's own start. A lower path, or another reaction altogether, may exist.", "warnings": "The optimiser's points go through the program's interface for dynamics, which can warn of a trajectory's energy whenever the search jumps to an unrelated structure. A real change of electronic state at a given structure shows against its single point, and is then listed as a doubt.", "states": "All of these are r²SCAN+rVV10's, unless a key names another method. An atom's number is its place in the cell, and a bonded neighbour is any atom within about 1.3 times the sum of the covalent radii, which at a saddle can be a mere contact. Energies count from the surface before the step, with any arriving gas far away. An imaginary wavenumber is from DFT's curvature along a direction that the optimiser's model gave, so its size is a lower limit. A slab's gap and edges are those of the whole thin slab at its k-points, surface states and underside included, so they aren't the material's own. Where a molecule has no bound empty level, its LUMO is a state of its box. The dipole is the whole cell's, and is positive where its positive end is on top. Lists of vibrations hold the other atoms still, and so can give a smaller imaginary one. Positions are those of the molecule and the atoms that hold it, with the vacuum along +z."}, "known_errors": ["This method's transition states missed our check against measurements: r²SCAN+rVV10 put 18 of 19, mostly of small molecules on silicon and metals, lower against the gas than experiments do, and was off by 0.38 eV on average (76% of their mean size, or 3.7 decades in a rate at 250 °C), and rev-vdW-DF2 by 0.30 eV (59%). A second check judged r²SCAN+rVV10's mean errors by pass marks that we fixed beforehand. Its measurements are mostly of small molecules, and its desorptions mostly of weakly bound ones, near 200 K. The 55 free-energy barriers to desorption from metals were 22% off, mostly too high, which passes, but is no better than guessing one value for all (rev-vdW-DF2 was 30% off, mostly too low, and misses). Without Au and Ag r²SCAN+rVV10's error is 32%, which would miss. The 31 on bare oxides and graphite were 18% off, which passes (rev-vdW-DF2 was 29% off, and misses). The 20 prefactors of desorption were 1.5 decades off, mostly too high, which only just passes, but is no better than guessing one value for all. The 16 free-energy barriers to a first reaction on metals were 26% off, mostly too low, which misses (rev-vdW-DF2 was 26% off, mostly too low, and misses). The 14 free-energy barriers to a layer's decomposition on metals were 51% off, mostly too high, which misses, and is no better than guessing one value for all (rev-vdW-DF2 was 50% off, and misses). The worst was four times too high, in a perfect layer that left its fragments no free site, and 3 more layers gave no value. The 10 chances that a precursor reacts at a collision were 4.2 decades off, too high in 8, which misses, and is no better than guessing one value for all (rev-vdW-DF2 was 4.0 decades off, too high in 8, and misses). About half of those references are our estimates from the dose that saturates a face, whereas the calculation is for its best site. The 12 chances that H₂ or CH₄ reacts at a collision with a metal were 1.6 decades off, too high in 12, which passes (rev-vdW-DF2 was 1.0 decades off, too high in 10, and passes). The 43 full layers' densities were 27% off, which misses. On metals the outcome was right for 42 of 43 molecules that react on heating, and 18 of 27 that leave whole, which misses. Another 5 of its slowest cases hadn't ended. No rate was checked for a precursor of Mo, Ru or Hf, on a native oxide, or for any precursor on a layer.", "In r²SCAN+rVV10, 39 bound states moved by 0.02 eV on average (1% of the binding), and by 0.2 eV at most. The tops of 34 fastest reactions moved by 0.11 eV (11% of the barrier): four were lower by 0.1 to 0.5 eV, and three were higher, the worst by 0.8 and 1.2 eV. Once a slower reaction's top fell by 0.5 eV, which made it the fastest. Both searches share their potentials and their rules for sites, so they can miss the same path.", "Outside the rates, energies are electronic ones, extrapolated to no smearing, with no zero-point, thermal or entropy terms and no spin–orbit coupling. They hold for this slab and coverage, and the slab's size wasn't varied for this case.", "The face is one ideal slab, without steps, defects or impurities other than any that its description names, and it carries one such molecule in each cell.", "These are calculated steps on ideal slabs, and no forecast of whether or where a film grows, even where the methods agree. A rule that we built on such steps called 22 of 50 published cases of selective deposition rightly (44%), where always saying “no selectivity” gets 25.", "The Si₃N₄ slab isn't in its lowest form. The values here count from the slab as it was prepared, unless they say otherwise."], "doubts": ["This is one patch of 1.2 nm² of one glass, whose sites differ from each other and from other patches'. Its top has tetrahedra that share an edge, which may be unusually reactive."], "binding": {"value": {"quantity": "adsorption energy, which is negative where it binds. With its sign turned it's the barrier to desorption, if none lies in the way of adsorption", "eV": {"r²SCAN+rVV10": -1.44, "HSE06-D3(BJ)": -1.54, "optB88-vdW": -1.54, "rev-vdW-DF2": -1.32, "ωB97M-V": -1.42}, "agreement": "The slab's 5 methods with dispersion agree on the sign, and span 0.22 eV, or 15% of r²SCAN+rVV10's value."}, "relaxed_poses_above_the_lowest_in_r²SCAN+rVV10_eV": "0.00, 0.03, 0.04, 0.08, 0.18, 0.21, 0.23. These are the relaxations' own energies, before any search for a lower magnetic state.", "held_by": "2 hydrogen bonds between its H and the face's N and 1 hydrogen bond between its O and the face's H", "shortest_distances_Å": {"its H to the face's N": 1.81, "its O to the face's H": 2.09}, "its_most_stretched_bond": "O–H, by 4%", "states": {"the surface alone": {"bonded_neighbours_Å": {"N97": "H98 1.01, H99 1.01, Si63 1.72", "N100": "H102 1.01, H101 1.01, Si64 1.74"}, "bader_charges_e": {"N97": -1.57, "N100": -1.54}, "gap_eV": {"r²SCAN+rVV10": 3.77, "HSE06-D3(BJ)": 4.4}, "band_edges_from_the_vacuum_eV": {"r²SCAN+rVV10": {"highest_filled": -4.53, "lowest_empty": -0.76}, "HSE06-D3(BJ)": {"highest_filled": -5.15, "lowest_empty": -0.75}}, "dipole_e_Å": 0.48}, "the free molecule": {"bonded_neighbours_Å": {"Si106": "O122 1.64, O120 1.64, O124 1.64, C110 1.85", "H121": "O120 0.96", "H123": "O122 0.96"}, "bader_charges_e": {"Si106": 3.23, "H121": 0.6, "H123": 0.59}, "homo_lumo_gap_eV": {"r²SCAN+rVV10": 6.62, "HSE06-D3(BJ)": 7.07}}, "the bound molecule": {"bonded_neighbours_Å": {"N97": "H98 1.01, H99 1.01, Si63 1.75", "N100": "H101 1.01, H102 1.01, Si64 1.73", "Si106": "O122 1.63, O124 1.64, O120 1.64, C110 1.86", "H121": "O120 0.99", "H123": "O122 0.99"}, "bader_charges_e": {"N97": -1.53, "N100": -1.57, "Si106": 3.23, "H121": 0.62, "H123": 0.62, "sum over the atoms from the gas": -0.1}, "gap_eV": {"r²SCAN+rVV10": 3.98, "HSE06-D3(BJ)": 4.81}, "dipole_e_Å": -0.08}}, "vibrations": {"method": "r²SCAN+rVV10, harmonic, with imaginary wavenumbers written as negative", "moving_atoms": "C4H17N2O3Si", "zero_point_energy_less_the_reactants_eV": 0.1, "wavenumbers_per_cm": [3839, 3585, 3581, 3498, 3494, 3290, 3238, 3162, 3090, 3080, 3050, 3034, 3014, 3009, 2997, 2991, 2975, 1568, 1567, 1501, 1490, 1485, 1474, 1434, 1391, 1368, 1336, 1314, 1299, 1226, 1206, 1194, 1117, 1091, 1078, 1062, 1030, 1015, 936, 923, 911, 903, 899, 889, 875, 857, 834, 804, 777, 755, 703, 688, 675, 662, 642, 598, 431, 422, 391, 366, 359, 323, 296, 285, 272, 260, 252, 241, 231, 214, 209, 150, 135, 112, 104, 82, 72, 62, 57, 38, 29]}, "positions_Å": "Si63 1.44 4.25 12.36; Si64 7.92 7.49 12.55; N97 1.49 5.01 13.94; H98 0.67 4.87 14.52; H99 1.69 6.00 13.89; N100 7.00 7.44 14.02; H101 6.42 8.23 14.28; H102 7.54 7.15 14.83; Si106 4.48 5.14 15.72; C107 4.50 10.47 16.56; C108 3.68 9.20 16.76; C109 4.38 7.97 16.19; C110 3.66 6.64 16.46; H111 3.99 11.35 16.95; H112 5.47 10.39 17.07; H113 4.68 10.64 15.49; H114 2.70 9.31 16.29; H115 3.49 9.04 17.83; H116 4.48 8.11 15.10; H117 5.40 7.92 16.59; H118 3.55 6.48 17.53; H119 2.64 6.69 16.05; O120 5.05 5.45 14.21; H121 5.72 6.16 14.09; O122 3.47 3.87 15.53; H123 2.74 4.14 14.92; O124 5.71 4.71 16.73; H125 6.18 3.91 16.50"}, "reactions": [{"sort": "scission of its O–H bond", "equation": "Si(nBu)(OH)₃ → C₄H₁₁O₃Si* + H*, by O–H scission, opening one of the face's Si–N bonds", "reacting_bonds": {"where_the_path's_search_began": "with the molecule's H brought to an NH bonded to two Si, and its O to a Si atom bonded to four N and one Si, across the bond between those", "bonds_to_form": ["H123–N72", "O122–Si59"], "bonds_to_break": ["O122–H123", "N72–Si59"]}, "outcome": "One saddle was found on the path. The product has a lower form, which a learned potential found and DFT relaxed, and the way to it wasn't calculated. The reaction energy is that form's.", "doubts": ["Some of these results are doubtful; see the notes after them."], "values": [{"quantity": "barrier, from the bound molecule to the highest saddle", "eV": {"r²SCAN+rVV10": 1.04, "HSE06-D3(BJ)": 1.03, "optB88-vdW": 0.99, "rev-vdW-DF2": 0.94, "ωB97M-V": 1.07}, "agreement": "The slab's 5 methods with dispersion span 0.13 eV, or 13% of r²SCAN+rVV10's value."}, {"quantity": "energy of the highest saddle, from the reactants apart", "eV": {"r²SCAN+rVV10": -0.41, "HSE06-D3(BJ)": -0.51, "optB88-vdW": -0.55, "rev-vdW-DF2": -0.37, "ωB97M-V": -0.35}, "agreement": "The slab's 5 methods with dispersion agree on the sign, and span 0.20 eV, or 49% of r²SCAN+rVV10's value."}, {"quantity": "reaction energy with all the products on the surface, from the reactants apart", "eV": {"r²SCAN+rVV10": -2.11, "HSE06-D3(BJ)": -2.11, "optB88-vdW": -2.19, "rev-vdW-DF2": -1.93, "ωB97M-V": -2.06}, "agreement": "The slab's 5 methods with dispersion agree on the sign, and span 0.26 eV, or 12% of r²SCAN+rVV10's value."}], "states": [{"state": "the path's start", "is": "a minimum", "energy_eV": -1.41, "lengths_Å": {"H123–N72": 1.87, "O122–Si59": 3.46, "O122–H123": 0.98, "N72–Si59": 1.77}, "bonded_neighbours_Å": {"Si59": "N55 1.69, N49 1.71, N50 1.72, N72 1.77, Si69 2.41", "N72": "H90 1.01, Si69 1.76, Si59 1.77", "O122": "H123 0.98, Si106 1.64", "H123": "O122 0.98"}, "bader_charges_e": {"Si59": 3.2, "N72": -1.94, "O122": -1.49, "H123": 0.62, "sum over the atoms from the gas": -0.09}, "gap_eV": {"r²SCAN+rVV10": 3.87, "HSE06-D3(BJ)": 4.58}, "dipole_e_Å": 0.25}, {"state": "the saddle", "is": "a saddle", "energy_eV": -0.41, "lengths_Å": {"H123–N72": 1.02, "O122–Si59": 2.43, "O122–H123": 2.13, "N72–Si59": 1.9}, "angles_deg": {"O122–H123–N72": 106, "Si59–N72–H123": 114, "H123–O122–Si59": 66, "N72–Si59–O122": 73}, "imaginary_wavenumber_per_cm": 131, "bonded_neighbours_Å": {"Si59": "N55 1.69, N50 1.72, N49 1.76, N72 1.90, Si69 2.52", "N72": "H90 1.01, H123 1.02, Si69 1.83, Si59 1.90", "O122": "Si106 1.59", "H123": "N72 1.02"}, "bader_charges_e": {"Si59": 3.17, "N72": -1.69, "O122": -1.59, "H123": 0.49, "sum over the atoms from the gas": -0.38}, "gap_eV": {"r²SCAN+rVV10": 3.92, "HSE06-D3(BJ)": 4.7}, "dipole_e_Å": 0.1}, {"state": "the path's end", "is": "a minimum", "energy_eV": -1.91, "lengths_Å": {"H123–N72": 1.01, "O122–Si59": 1.66, "O122–H123": 3.01, "N72–Si59": 3.44}, "bonded_neighbours_Å": {"Si59": "O122 1.66, N55 1.71, N50 1.72, N49 1.73", "N72": "H90 1.01, H123 1.01, Si69 1.71", "O122": "Si106 1.64, Si59 1.66", "H123": "N72 1.01"}, "bader_charges_e": {"Si59": 3.24, "N72": -1.55, "O122": -1.69, "H123": 0.39, "sum over the atoms from the gas": -0.53}, "gap_eV": {"r²SCAN+rVV10": 3.93, "HSE06-D3(BJ)": 4.52}, "dipole_e_Å": 0.51}, {"state": "the settled product", "bonded_neighbours_Å": {"Si59": "O122 1.65, N55 1.70, N50 1.71, N49 1.73", "N72": "H90 1.01, H123 1.02, Si69 1.75", "O122": "Si59 1.65, Si106 1.67", "H123": "N72 1.02"}, "bader_charges_e": {"Si59": 3.25, "N72": -1.51, "O122": -1.69, "H123": 0.38}, "gap_eV": {"r²SCAN+rVV10": 4.07, "HSE06-D3(BJ)": 4.86}, "dipole_e_Å": -0.04}], "vibrations_at_its_top": {"method": "r²SCAN+rVV10, harmonic, with imaginary wavenumbers written as negative", "moving_atoms": "C4H18N2O3Si2", "zero_point_energy_less_the_reactants_eV": 0.1, "wavenumbers_per_cm": [3860, 3552, 3526, 3455, 3380, 3316, 3265, 3176, 3161, 3076, 3062, 3044, 3028, 3011, 2998, 2992, 2989, 2980, 1570, 1563, 1501, 1490, 1485, 1472, 1441, 1397, 1370, 1335, 1315, 1299, 1255, 1222, 1202, 1197, 1175, 1091, 1080, 1061, 1029, 1010, 1003, 966, 941, 925, 909, 897, 886, 867, 843, 804, 791, 754, 751, 715, 709, 707, 694, 689, 649, 637, 620, 530, 461, 442, 431, 408, 383, 358, 336, 326, 306, 297, 257, 248, 239, 235, 215, 154, 143, 126, 88, 83, 68, 64, 53, 16, -91]}, "positions_Å": {"the saddle": "N49 11.14 7.06 11.84; N50 11.64 9.73 11.76; N55 8.99 8.77 12.10; Si59 10.61 8.59 12.54; Si69 12.99 9.38 12.72; N72 11.91 8.53 13.93; H90 12.25 7.60 14.17; Si106 9.68 10.18 15.98; C107 4.43 11.03 16.70; C108 5.63 10.24 17.22; C109 6.92 10.60 16.49; C110 8.15 9.84 17.00; H111 3.50 10.73 17.21; H112 4.57 12.10 16.87; H113 4.28 10.87 15.63; H114 5.44 9.16 17.09; H115 5.75 10.40 18.29; H116 6.78 10.41 15.42; H117 7.10 11.68 16.59; H118 8.33 10.11 18.05; H119 7.95 8.76 17.00; O120 9.86 11.81 16.02; H121 10.72 12.09 15.62; O122 9.59 9.55 14.52; H123 11.63 9.02 14.78; O124 11.05 9.50 16.67; H125 11.40 9.94 17.44", "the settled product": "N49 11.13 7.07 11.85; N50 11.59 9.68 12.21; N55 8.85 8.77 12.27; Si59 10.47 8.46 12.65; Si69 13.07 9.33 13.05; N72 13.15 8.70 14.68; H90 13.08 7.69 14.71; Si106 10.07 9.17 15.57; C107 4.93 10.33 16.67; C108 6.02 9.28 16.88; C109 7.33 9.68 16.20; C110 8.49 8.72 16.46; H111 3.98 10.02 17.11; H112 5.21 11.28 17.13; H113 4.76 10.53 15.61; H114 5.69 8.31 16.48; H115 6.19 9.13 17.95; H116 7.15 9.79 15.12; H117 7.61 10.69 16.54; H118 8.74 8.73 17.53; H119 8.20 7.69 16.24; O120 9.87 10.70 15.02; H121 10.68 11.26 14.97; O122 10.44 8.18 14.28; H123 14.07 8.95 15.03; O124 11.30 9.05 16.63; H125 12.12 8.99 16.09"}, "notes_on_the_results": {"doubts": ["In the saddle the molecule comes within 3.0 Å of its periodic image, so the values are those of a crowded layer."]}}, {"sort": "condensation of its O–H with the face's N–H group", "equation": "NH₂* + Si(nBu)(OH)₃ → C₄H₁₁O₃Si* + NH₃", "reacting_bonds": {"where_the_path's_search_began": "in place of an NH₂ bonded to one Si", "bonds_to_form": ["H123–N100", "Si64–O122"], "bonds_to_break": ["O122–H123"], "bonds_free_to_break_or_stay": ["Si64–N100"]}, "outcome": "One saddle was found on the path.", "values": [{"quantity": "barrier, from the bound molecule to the highest saddle", "eV": {"r²SCAN+rVV10": 1.1, "HSE06-D3(BJ)": 1.19, "optB88-vdW": 1.07, "rev-vdW-DF2": 1.02, "ωB97M-V": 1.11}, "agreement": "The slab's 5 methods with dispersion span 0.17 eV, or 15% of r²SCAN+rVV10's value."}, {"quantity": "energy of the highest saddle, from the reactants apart", "eV": {"r²SCAN+rVV10": -0.35, "HSE06-D3(BJ)": -0.35, "optB88-vdW": -0.47, "rev-vdW-DF2": -0.3, "ωB97M-V": -0.31}, "agreement": "The slab's 5 methods with dispersion agree on the sign, and span 0.17 eV, or 49% of r²SCAN+rVV10's value."}, {"quantity": "reaction energy with all the products on the surface, from the reactants apart", "eV": {"r²SCAN+rVV10": -1.76, "HSE06-D3(BJ)": -1.8, "optB88-vdW": -1.85, "rev-vdW-DF2": -1.58, "ωB97M-V": -1.81}, "agreement": "The slab's 5 methods with dispersion agree on the sign, and span 0.27 eV, or 15% of r²SCAN+rVV10's value."}, {"quantity": "reaction energy with the by-product in the gas, from the reactants apart", "eV": {"r²SCAN+rVV10": -1.34, "HSE06-D3(BJ)": -1.41, "optB88-vdW": -1.43, "rev-vdW-DF2": -1.22, "ωB97M-V": -1.39}, "agreement": "The slab's 5 methods with dispersion agree on the sign, and span 0.21 eV, or 16% of r²SCAN+rVV10's value."}, {"quantity": "desorption energy of the by-product, which includes the surface's relaxation afterwards, with no barrier searched for", "eV": {"r²SCAN+rVV10": 0.42, "HSE06-D3(BJ)": 0.4, "optB88-vdW": 0.43, "rev-vdW-DF2": 0.36, "ωB97M-V": 0.42}, "agreement": "The slab's 5 methods with dispersion agree on the sign, and span 0.07 eV, or 17% of r²SCAN+rVV10's value."}], "notes": ["Where two minima follow each other on the path, the saddle between them wasn't located. They can differ in conformation or in bonding."], "states": [{"state": "the saddle", "is": "a saddle", "energy_eV": -0.35, "lengths_Å": {"H123–N100": 1.05, "Si64–O122": 2.51, "O122–H123": 1.69, "Si64–N100": 1.85}, "angles_deg": {"O122–H123–N100": 128, "Si64–N100–H123": 97, "H123–O122–Si64": 61, "N100–Si64–O122": 67}, "imaginary_wavenumber_per_cm": 132, "bonded_neighbours_Å": {"Si64": "N65 1.68, N55 1.70, N43 1.71, N100 1.85", "N100": "H101 1.02, H102 1.02, H123 1.05, Si64 1.85", "O122": "Si106 1.59", "H123": "N100 1.05"}, "bader_charges_e": {"Si64": 3.21, "N100": -1.43, "O122": -1.58, "H123": 0.52}, "gap_eV": {"r²SCAN+rVV10": 4.04, "HSE06-D3(BJ)": 4.8}, "dipole_e_Å": 0.07}, {"state": "the path's end", "is": "a minimum", "energy_eV": -1.76, "lengths_Å": {"H123–N100": 1.01, "Si64–O122": 1.65, "O122–H123": 3.71, "Si64–N100": 4.39}, "bonded_neighbours_Å": {"Si64": "O122 1.65, N65 1.69, N43 1.69, N55 1.71", "N100": "H123 1.01, H102 1.01, H101 1.02", "O122": "Si106 1.64, Si64 1.65", "H123": "N100 1.01"}, "bader_charges_e": {"Si64": 3.27, "N100": -1.12, "O122": -1.69, "H123": 0.34}, "gap_eV": {"r²SCAN+rVV10": 3.85, "HSE06-D3(BJ)": 4.51}, "dipole_e_Å": 0.41}, {"state": "the surface after the step", "is": "a minimum", "lengths_Å": {"Si64–O122": 1.64}, "bonded_neighbours_Å": {"Si64": "O122 1.64, N43 1.69, N65 1.69, N55 1.71", "O122": "Si106 1.63, Si64 1.64"}, "bader_charges_e": {"Si64": 3.27, "O122": -1.7}, "gap_eV": {"r²SCAN+rVV10": 3.89, "HSE06-D3(BJ)": 4.6}, "band_edges_from_the_vacuum_eV": {"r²SCAN+rVV10": {"highest_filled": -4.85, "lowest_empty": -0.96}, "HSE06-D3(BJ)": {"highest_filled": -5.47, "lowest_empty": -0.88}}, "dipole_e_Å": 0.3}]}, {"sort": "exchange of its OH with the face's N–H", "equation": "N–H* + Si(nBu)(OH)₃ → N–Si(nBu)(OH)₂* + H₂O", "reacting_bonds": {"where_the_path's_search_began": "at an NH₂ bonded to one Si, whose proton is passed on by an NH₂ bonded to one Si", "bonds_to_form": ["H104–O120", "Si106–N97", "H99–N103"], "bonds_to_break": ["N103–H104", "Si106–O120", "N97–H99"]}, "outcome": "Two saddles were found on the path.", "values": [{"quantity": "barrier, from the bound molecule to the highest saddle", "eV": {"r²SCAN+rVV10": 1.55, "HSE06-D3(BJ)": 1.62, "optB88-vdW": 1.56, "rev-vdW-DF2": 1.49, "ωB97M-V": 1.61}, "agreement": "The slab's 5 methods with dispersion span 0.13 eV, or 8% of r²SCAN+rVV10's value."}, {"quantity": "energy of the highest saddle, from the reactants apart", "eV": {"r²SCAN+rVV10": 0.11, "HSE06-D3(BJ)": 0.08, "optB88-vdW": 0.01, "rev-vdW-DF2": 0.18, "ωB97M-V": 0.2}, "agreement": "The slab's 5 methods with dispersion agree on the sign, and span 0.19 eV, or 173% of r²SCAN+rVV10's value."}, {"quantity": "reaction energy with all the products on the surface, from the reactants apart", "eV": {"r²SCAN+rVV10": -0.82, "HSE06-D3(BJ)": -0.99, "optB88-vdW": -0.96, "rev-vdW-DF2": -0.76, "ωB97M-V": -0.88}, "agreement": "The slab's 5 methods with dispersion agree on the sign, and span 0.23 eV, or 28% of r²SCAN+rVV10's value."}, {"quantity": "reaction energy with the by-product in the gas, from the reactants apart", "eV": {"r²SCAN+rVV10": -0.27, "HSE06-D3(BJ)": -0.47, "optB88-vdW": -0.4, "rev-vdW-DF2": -0.25, "ωB97M-V": -0.35}, "agreement": "The slab's 5 methods with dispersion agree on the sign, and span 0.22 eV, or 81% of r²SCAN+rVV10's value."}, {"quantity": "desorption energy of the by-product, which includes the surface's relaxation afterwards, with no barrier searched for", "eV": {"r²SCAN+rVV10": 0.56, "HSE06-D3(BJ)": 0.52, "optB88-vdW": 0.56, "rev-vdW-DF2": 0.51, "ωB97M-V": 0.53}, "agreement": "The slab's 5 methods with dispersion agree on the sign, and span 0.05 eV, or 9% of r²SCAN+rVV10's value."}], "notes": ["Where two minima follow each other on the path, the saddle between them wasn't located. They can differ in conformation or in bonding."], "states": [{"state": "saddle 2", "is": "a saddle", "energy_eV": 0.11, "lengths_Å": {"H104–O120": 1.04, "Si106–N97": 1.8, "H99–N103": 1.01, "N103–H104": 1.62, "Si106–O120": 2.03, "N97–H99": 3.15}, "angles_deg": {"N103–H104–O120": 178, "Si106–O120–H104": 118, "O120–Si106–N97": 82, "H99–N97–Si106": 108, "H104–N103–H99": 109, "N97–H99–N103": 89}, "imaginary_wavenumber_per_cm": 52, "bonded_neighbours_Å": {"N97": "H98 1.02, Si63 1.73, Si106 1.80", "H99": "N103 1.01", "N103": "H99 1.01, H105 1.01, Si71 1.76", "H104": "O120 1.04", "Si106": "O122 1.66, O124 1.71, O120 2.03, N97 1.80, C110 1.93", "O120": "H121 0.96, H104 1.04, Si106 2.03"}, "bader_charges_e": {"N97": -1.94, "H99": 0.39, "N103": -1.53, "H104": 0.64, "Si106": 3.2, "O120": -1.29}, "gap_eV": {"r²SCAN+rVV10": 3.85, "HSE06-D3(BJ)": 4.5}, "dipole_e_Å": 0.43}, {"state": "the path's end", "is": "a minimum", "energy_eV": -0.82, "lengths_Å": {"H104–O120": 0.98, "Si106–N97": 1.73, "H99–N103": 1.01, "N103–H104": 2.8, "Si106–O120": 5.04, "N97–H99": 2.48}, "bonded_neighbours_Å": {"N97": "H98 1.02, Si106 1.73, Si63 1.74", "H99": "N103 1.01", "N103": "H105 1.01, H99 1.01, Si71 1.71", "H104": "O120 0.98", "Si106": "O122 1.64, O124 1.66, N97 1.73, C110 1.86", "O120": "H121 0.96, H104 0.98"}, "bader_charges_e": {"N97": -1.98, "H99": 0.4, "N103": -1.57, "H104": 0.6, "Si106": 3.19, "O120": -1.2}, "gap_eV": {"r²SCAN+rVV10": 3.96, "HSE06-D3(BJ)": 4.66}, "dipole_e_Å": 0.33}, {"state": "the surface after the step", "is": "a minimum", "lengths_Å": {"Si106–N97": 1.72, "H99–N103": 1.01, "N97–H99": 2.5}, "bonded_neighbours_Å": {"N97": "H98 1.02, Si106 1.72, Si63 1.75", "H99": "N103 1.01", "N103": "H105 1.01, H99 1.01, Si71 1.70", "Si106": "O122 1.64, O124 1.66, N97 1.72, C110 1.86"}, "bader_charges_e": {"N97": -1.98, "H99": 0.4, "N103": -1.58, "Si106": 3.19}, "gap_eV": {"r²SCAN+rVV10": 3.92, "HSE06-D3(BJ)": 4.62}, "band_edges_from_the_vacuum_eV": {"r²SCAN+rVV10": {"highest_filled": -4.71, "lowest_empty": -0.79}, "HSE06-D3(BJ)": {"highest_filled": -5.35, "lowest_empty": -0.73}}, "dipole_e_Å": 0.36}]}], "rates": {"about": "Rates are by transition-state theory, from each named method's energies on r²SCAN+rVV10's structures, with a value for each temperature. The spread is the range of the methods' logarithms. rev-vdW-DF2 and optB88-vdW are close kin, so their agreement shows little. Gases are ideal, with their translation, rigid rotation, symmetry number and spin. Calculated vibrations are r²SCAN+rVV10's harmonic ones, of the whole molecule and of the surface's light atoms that it engages. A small imaginary one counts as real, and any under 50 cm⁻¹ is raised to that. Estimated vibrations come from a rule of ours, which turns a gas's rigid motions into soft vibrations and is fitted to calculated ones, so their prefactors are only typical ones. On 919 calculated states, most of them outside that fit, it misses the free energy's thermal part by 12% on average (about 13-fold in a rate at 280 °C), and by far more with bulky ligands, so it's shifted to match a like calculated state where there is one. Every site is taken to cover 0.2 nm², to match the calculated one, to ignore its neighbours and to trap each molecule that strikes it while it's empty. Desorption follows from that by detailed balance. “At once” marks a constant over kT/h, about 10¹³ s⁻¹, where this theory fails and no spread is given. A reaction's rate is how fast an unreacted site is converted for good, if that were its only reaction. A product can fall back until its by-product leaves, or until a further step uses it up, which is assumed to take a second. Only the time that a site spends unreacted is counted, so a rate can exceed that step's. The rate includes the wait for a molecule, so it can't exceed the collisions, and methods that all reach that limit may still differ on the barrier. Tunnelling, other conformers and a weakly bound molecule's free gliding are left out, so the spread isn't the whole error. These are single steps on an ideal face, and not rates of growth.", "celsius": [150, 250, 350, 450], "gas_pressure_Pa": 10, "log10_collisions_with_a_site_per_second": [4.3, 4.3, 4.3, 4.2], "the_whole_molecule": {"vibrations": "calculated", "entropy_of_adsorption_J_per_mol_K_at_250_C_and_1_bar": -232, "desorption": {"log10_prefactor_per_second_at_250_C": 20.2, "arrhenius_activation_energy_eV_at_250_C": {"r²SCAN+rVV10": 1.34, "rev-vdW-DF2": 1.22, "optB88-vdW": 1.44, "HSE06-D3(BJ)": 1.44, "ωB97M-V": 1.32}, "log10_rate_constant_per_second": {"r²SCAN+rVV10": [4.1, 7.2, 9.3, 10.8], "rev-vdW-DF2": [5.7, 8.4, 10.3, 11.7], "optB88-vdW": [3.0, 6.3, 8.5, 10.1], "HSE06-D3(BJ)": [3.0, 6.3, 8.5, 10.1], "ωB97M-V": [4.5, 7.5, 9.5, 11.0], "spread": [2.7, 2.1, 1.8, 1.6]}}, "log10_share_of_sites_taken_if_it_did_not_react": {"r²SCAN+rVV10": [-0.2, -2.9, -5.0, -6.6], "rev-vdW-DF2": [-1.3, -4.1, -6.1, -7.4], "optB88-vdW": [0.0, -2.0, -4.2, -5.9], "HSE06-D3(BJ)": [0.0, -2.0, -4.3, -5.9], "ωB97M-V": [-0.4, -3.2, -5.3, -6.7], "spread": [1.3, 2.1, 1.9, 1.5]}}, "reactions": [{"equation": "Si(nBu)(OH)₃ → C₄H₁₁O₃Si* + H*, by O–H scission, opening one of the face's Si–N bonds", "note": "By r²SCAN+rVV10 at 450 °C its product mostly falls back, so its rate rests on the assumed further step, and would be higher if that is quicker.", "vibrations": "calculated", "over_its_transition_state_from_the_bound_molecule": {"log10_prefactor_per_second_at_250_C": 12.3, "arrhenius_activation_energy_eV_at_250_C": {"r²SCAN+rVV10": 1.04, "rev-vdW-DF2": 0.95, "optB88-vdW": 0.99, "HSE06-D3(BJ)": 1.03, "ωB97M-V": 1.07}, "log10_rate_constant_per_second": {"r²SCAN+rVV10": [-0.1, 2.3, 3.9, 5.1], "rev-vdW-DF2": [1.0, 3.2, 4.6, 5.7], "optB88-vdW": [0.5, 2.8, 4.3, 5.4], "HSE06-D3(BJ)": [0.0, 2.4, 4.0, 5.1], "ωB97M-V": [-0.5, 2.0, 3.6, 4.8], "spread": [1.5, 1.2, 1.0, 0.9]}}, "log10_reverse_rate_constant_per_second": {"r²SCAN+rVV10": [-6.6, -2.7, -0.1, 1.8], "rev-vdW-DF2": [-4.8, -1.3, 1.1, 2.9], "optB88-vdW": [-5.7, -2.0, 0.5, 2.3], "HSE06-D3(BJ)": [-5.3, -1.7, 0.7, 2.5], "ωB97M-V": [-6.6, -2.7, -0.1, 1.8], "spread": [1.8, 1.4, 1.2, 1.1]}, "log10_rate_of_first_reaching_its_product_per_site_per_second": {"r²SCAN+rVV10": [-0.3, -0.6, -1.1, -1.5], "rev-vdW-DF2": [-0.3, -1.0, -1.4, -1.7], "optB88-vdW": [0.5, 0.8, 0.1, -0.5], "HSE06-D3(BJ)": [0.0, 0.4, -0.3, -0.8], "ωB97M-V": [-0.8, -1.2, -1.6, -1.9], "spread": [1.3, 2.0, 1.7, 1.4]}, "log10_rate_per_site_per_second_if_it_were_the_only_reaction": {"r²SCAN+rVV10": [-0.3, -0.6, -1.4, -3.3], "rev-vdW-DF2": [-0.3, -1.0, -2.6, -4.6], "optB88-vdW": [0.5, 0.8, -0.6, -2.8], "HSE06-D3(BJ)": [0.0, 0.4, -1.1, -3.3], "ωB97M-V": [-0.8, -1.2, -1.9, -3.7], "spread": [1.3, 2.0, 2.0, 1.8]}}, {"equation": "NH₂* + Si(nBu)(OH)₃ → C₄H₁₁O₃Si* + NH₃", "vibrations": "calculated and estimated", "over_its_transition_state_from_the_bound_molecule": {"log10_prefactor_per_second_at_250_C": 12.3, "arrhenius_activation_energy_eV_at_250_C": {"r²SCAN+rVV10": 1.11, "rev-vdW-DF2": 1.03, "optB88-vdW": 1.09, "HSE06-D3(BJ)": 1.2, "ωB97M-V": 1.12}, "log10_rate_constant_per_second": {"r²SCAN+rVV10": [-0.9, 1.6, 3.4, 4.6], "rev-vdW-DF2": [0.0, 2.4, 4.0, 5.1], "optB88-vdW": [-0.6, 1.8, 3.5, 4.7], "HSE06-D3(BJ)": [-2.0, 0.8, 2.6, 4.0], "ωB97M-V": [-1.1, 1.5, 3.2, 4.5], "spread": [2.0, 1.6, 1.4, 1.1]}}, "log10_reverse_rate_constant_per_second": {"r²SCAN+rVV10": [-4.2, -0.9, 1.3, 3.0], "rev-vdW-DF2": [-2.8, 0.2, 2.3, 3.8], "optB88-vdW": [-3.9, -0.7, 1.5, 3.1], "HSE06-D3(BJ)": [-4.8, -1.4, 1.0, 2.7], "ωB97M-V": [-5.3, -1.8, 0.6, 2.3], "spread": [2.5, 2.0, 1.7, 1.5]}, "desorption_of_its_by_product": {"log10_rate_constant_per_second": {"r²SCAN+rVV10": [12.6, "at once", "at once", "at once"], "rev-vdW-DF2": ["at once", "at once", "at once", "at once"], "optB88-vdW": [12.5, "at once", "at once", "at once"], "HSE06-D3(BJ)": [12.9, "at once", "at once", "at once"], "ωB97M-V": [12.6, "at once", "at once", "at once"]}}, "log10_chance_that_a_colliding_molecule_reacts_before_it_leaves": {"r²SCAN+rVV10": [-5.0, -5.6, -5.9, -6.2], "rev-vdW-DF2": [-5.7, -6.1, -6.4, -6.5], "optB88-vdW": [-3.6, -4.4, -5.0, -5.3], "HSE06-D3(BJ)": [-5.0, -5.6, -5.9, -6.2], "ωB97M-V": [-5.5, -6.0, -6.3, -6.5], "spread": [2.1, 1.7, 1.4, 1.2]}, "log10_rate_per_site_per_second_if_it_were_the_only_reaction": {"r²SCAN+rVV10": [-1.1, -1.3, -1.7, -2.0], "rev-vdW-DF2": [-1.3, -1.8, -2.1, -2.3], "optB88-vdW": [-0.6, -0.1, -0.7, -1.1], "HSE06-D3(BJ)": [-2.0, -1.3, -1.7, -1.9], "ωB97M-V": [-1.4, -1.7, -2.0, -2.3], "spread": [1.4, 1.7, 1.4, 1.2]}}, {"equation": "N–H* + Si(nBu)(OH)₃ → N–Si(nBu)(OH)₂* + H₂O", "vibrations": "calculated and estimated", "over_its_transition_state_from_the_bound_molecule": {"log10_prefactor_per_second_at_250_C": 12.3, "log10_rate_constant_per_second": {"r²SCAN+rVV10": [-6.2, -2.7, -0.3, 1.5], "rev-vdW-DF2": [-5.5, -2.1, 0.2, 1.9], "optB88-vdW": [-6.3, -2.7, -0.3, 1.4], "HSE06-D3(BJ)": [-7.0, -3.3, -0.8, 1.0], "ωB97M-V": [-6.9, -3.3, -0.8, 1.0], "spread": [1.5, 1.2, 1.0, 0.9]}}, "log10_rate_per_site_per_second_if_it_were_the_only_reaction": {"r²SCAN+rVV10": [-6.4, -5.6, -5.3, -5.1], "rev-vdW-DF2": [-6.8, -6.2, -5.8, -5.6], "optB88-vdW": [-6.3, -4.7, -4.5, -4.4], "HSE06-D3(BJ)": [-7.0, -5.3, -5.1, -4.9], "ωB97M-V": [-7.3, -6.4, -6.0, -5.7], "spread": [1.0, 1.7, 1.5, 1.3]}}]}, "run_times": ["placing of the adsorbate's starts, by geometry alone: 4 s on 4 vCPUs (Intel Xeon).", "relaxations with a learned potential, and not DFT, 2 runs (125 atoms): 1 to 67 s each on one shared H100.", "anneals by molecular dynamics, and relaxations with a learned potential, and not DFT, 4 runs (121 to 125 atoms): 37 to 77 s each on one shared H100.", "search for poses with the learned potential PET-MAD-S 1.6.0 and D3 (125 atoms): 1,928 s on 16 vCPUs (Intel Xeon).", "r²SCAN+rVV10 relaxation, with the learned potential PET-MAD choosing the steps, 18 runs (105 to 125 atoms): 34 to 307 s each on 16 vCPUs (AMD EPYC, Intel Xeon).", "r²SCAN+rVV10 single point, with a search for lower electronic states, 26 runs (105 to 125 atoms): 37 to 167 s each on 16 vCPUs (AMD EPYC, Intel Xeon).", "r²SCAN+rVV10 relaxation of a molecule in the DFT code, with the learned potential PET-MAD choosing the steps, 3 runs (3 to 20 atoms): 21 to 67 s each on 8 vCPUs (AMD EPYC, Intel Xeon).", "r²SCAN+rVV10 single point of a molecule in the DFT code, with a search for lower electronic states, 3 runs (3 to 20 atoms): 30 to 62 s each on 8 vCPUs (AMD EPYC, Intel Xeon).", "search for the step's paths with the learned potential PET-MAD and D3(BJ), 3 runs (125 atoms): 3,984 to 5,749 s each on 32 vCPUs (Intel Xeon).", "first guesses at the step's saddles with the learned potential PET-MAD and D3(BJ), 3 runs (125 atoms): 395 to 453 s each on 16 vCPUs (Intel Xeon).", "searches for saddles and their ends with a learned potential, and not DFT, 9 runs (125 atoms): 21 to 394 s each on one shared H100.", "turning groups about their bonds, with no energies, 3 runs: 2 to 3 s each on 4 vCPUs (AMD EPYC).", "checks of the proposed structures with the learned potential PET-MAD and D3(BJ), 3 runs (125 atoms): 212 to 2,271 s each on 8 vCPUs (AMD EPYC).", "r²SCAN+rVV10 search for saddles and their ends in the DFT code, with the learned potential PET-MAD choosing the steps, 3 runs (125 atoms): 517 to 1,031 s each on 32 vCPUs (AMD EPYC).", "rev-vdW-DF2 single point, with a search for lower electronic states, 3 runs (105 to 125 atoms): 30 to 49 s each on 16 vCPUs (AMD EPYC).", "optB88-vdW single point, with a search for lower electronic states, 3 runs (105 to 125 atoms): 34 to 150 s each on 16 vCPUs (AMD EPYC, Intel Xeon).", "HSE06-D3(BJ) single point, with a search for lower electronic states, 2 runs (125 atoms): 135 to 170 s each on 16 vCPUs (AMD EPYC).", "ωB97M-V single point, with a search for lower electronic states, 2 runs (125 atoms): 560 to 1,234 s each on 16 vCPUs (AMD EPYC, Intel Xeon).", "rev-vdW-DF2 single point of a molecule in the DFT code, with a search for lower electronic states, 3 runs (3 to 20 atoms): 23 to 28 s each on 8 vCPUs (AMD EPYC, Intel Xeon).", "optB88-vdW single point of a molecule in the DFT code, with a search for lower electronic states, 3 runs (3 to 20 atoms): 24 to 107 s each on 8 vCPUs (Intel Xeon).", "HSE06-D3(BJ) single point of a molecule in the DFT code, with a search for lower electronic states (20 atoms): 11 s on one H100.", "ωB97M-V single point of a molecule in the DFT code, with a search for lower electronic states (20 atoms): 16 s on one H100.", "HSE06-D3(BJ) single point, with a search for lower electronic states (105 atoms): 18 s on one H200.", "ωB97M-V single point, with a search for lower electronic states (105 atoms): 25 s on one H200.", "rev-vdW-DF2 single points on 3 structures in the DFT code, with a search for lower electronic states (125 atoms): 123 s on 16 vCPUs (AMD EPYC).", "optB88-vdW single points on 3 structures in the DFT code, with a search for lower electronic states (125 atoms): 290 s on 16 vCPUs (Intel Xeon).", "HSE06-D3(BJ) single points on 3 structures in the DFT code, with a search for lower electronic states (125 atoms): 39 s on one H100.", "ωB97M-V single points on 3 structures in the DFT code, with a search for lower electronic states (125 atoms): 3,946 s on 16 vCPUs (Intel Xeon).", "r²SCAN+rVV10 search for saddles and their ends in the DFT code, with the learned potential PET-MAD choosing the steps (125 atoms): 202 s on 16 vCPUs (AMD EPYC).", "HSE06-D3(BJ) single point of a molecule in the DFT code, with a search for lower electronic states, 2 runs (3 to 4 atoms): 21 to 30 s each on 8 vCPUs (Intel Xeon).", "ωB97M-V single point of a molecule in the DFT code, with a search for lower electronic states, 2 runs (3 to 4 atoms): 56 to 71 s each on 8 vCPUs (Intel Xeon).", "rev-vdW-DF2 single points on 4 structures in the DFT code, with a search for lower electronic states (125 atoms): 220 s on 16 vCPUs (AMD EPYC).", "optB88-vdW single points on 4 structures in the DFT code, with a search for lower electronic states (125 atoms): 144 s on 16 vCPUs (AMD EPYC).", "HSE06-D3(BJ) single points on 4 structures in the DFT code, with a search for lower electronic states (125 atoms): 1,812 s on 16 vCPUs (AMD EPYC).", "ωB97M-V single points on 4 structures in the DFT code, with a search for lower electronic states (125 atoms): 4,563 s on 16 vCPUs (Intel Xeon).", "rev-vdW-DF2 single points on 5 structures in the DFT code, with a search for lower electronic states (125 atoms): 743 s on 16 vCPUs (Intel Xeon).", "optB88-vdW single points on 5 structures in the DFT code, with a search for lower electronic states (125 atoms): 176 s on 16 vCPUs (AMD EPYC).", "HSE06-D3(BJ) single points on 5 structures in the DFT code, with a search for lower electronic states (125 atoms): 2,026 s on 16 vCPUs (Intel Xeon).", "ωB97M-V single points on 5 structures in the DFT code, with a search for lower electronic states (125 atoms): 6,971 s on 16 vCPUs (Intel Xeon).", "r²SCAN+rVV10 force constants by finite differences in the DFT code, 21 runs (105 to 125 atoms): 261 to 1,269 s each on 16 vCPUs (AMD EPYC, Intel Xeon).", "r²SCAN+rVV10 force constants by finite differences in the DFT code (20 atoms): 806 s on 8 vCPUs (AMD EPYC)."]}